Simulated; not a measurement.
{"material": "amorphous As₃₉Ge₉Se₅₂", "nominal_atomic_percent": {"As": 39.0, "Ge": 9.0, "Se": 52.0}, "how_its_cells_were_made": "A learned potential (a NEP) cooled 6 melts of about 100 atoms (starting temperature 1200 K) at 0.7 K/ps, under 0.3 GPa, and another, PET-MAD, annealed them. VASP, in r²SCAN+rVV10 without spin, then relaxed each glass's atoms and volume at 0 K. The melts were cooled under a load, which was chosen to bring six trial glasses near their measured densities. So fast a quench leaves more disorder than a real glass has, and the composition may really crystallise or unmix.", "cells": 6, "density": {"method": "The volume that VASP's r²SCAN+rVV10 gave after the learned potential's quench.", "known_error": "It was about 4% under the measured density in 32 chalcogenide glasses and films.", "g_per_cm3": 4.43}, "thermal_conductivity": {"method": "Calculated by the harmonic theory of Allen and Feldman, in r²SCAN+rVV10 without spin, by our plane-wave PAW DFT code. That relaxed each cell's atoms again at its volume, to 0.003 eV/Å, and found its force constants by perturbation theory, at 300 eV and Γ. They were interpolated to 4×4×4 wavevectors, with the long-ranged forces of the Born charges. A mode's diffusivity sums its couplings to the others by the heat flux, and we gave that sum's delta function a Gaussian's standard deviation of 0.39 to 0.41 meV, which is four spacings of the lower half of the modes. The modes have Bose–Einstein statistics, and the structure is frozen at every temperature. Anharmonicity, the long free paths of sound waves, any electrons' heat and a film's interfaces are left out.", "known_error": "It usually reads low, and it failed its check on changes. For about 35 chalcogenide glasses and films at room temperature, it gave a median of about 0.75 of the measured value, and 0.6 to 1.15 for eight in ten. Most bulk selenides read about 0.7, as did Ge₂Sb₂Te₅, the best-measured film, while one laboratory's films and two Te-rich glasses mostly read high. It followed the changes among bulk Ge–Ga–Se glasses, but among like tellurides it did worse than assuming none. Other temperatures are unchecked, and many such glasses soften or crystallise below 600 K.", "numerical_tests": "In tests on about ten chalcogenide cells, another k-point moved the value at 300 K by up to 4%, and the recommended 500 eV by about 1% at most. Leaving out the Born charges' forces lowered it by 2 to 6%. VASP's force constants, with our own sum, gave 7% more in one cell. Twice the atoms moved GeSe₂'s by −1 ± 3%.", "cautions": ["Some of these results are doubtful; see the notes after them."], "at_300_k_w_per_m_k": 0.148, "its_standard_error_over_the_cells": 0.004, "by_cell_at_300_k_w_per_m_k": {"1": 0.164, "2": 0.146, "3": 0.143, "4": 0.151, "5": 0.139, "6": 0.146}, "thermal_diffusivity_at_300_k_mm2_per_s": 0.109, "by_temperature_w_per_m_k": {"100 K": 0.133, "150 K": 0.141, "200 K": 0.145, "250 K": 0.147, "300 K": 0.148, "400 K": 0.149, "500 K": 0.15, "600 K": 0.15}, "notes_on_the_results": {"cautions": ["In cell 6, some interpolated modes away from Γ are imaginary, and are left out."]}}, "minimum_thermal_conductivity": {"method": "Cahill and Pohl's formula, for comparison, with the speeds of sound from Voigt's averages of VASP's r²SCAN+rVV10 elastic constants. For those a learned potential proposed how the ions follow a strain.", "known_error": "It reads high. For about 35 chalcogenides, the value at 300 K was a median 1.3 times the measured one, and 1.1 to 2.1 for eight in ten. Such cells' Young's moduli average about 14% under the measured ones, so the speeds are probably a little low.", "longitudinal_and_transverse_speeds_km_per_s": [2.3, 1.23], "at_300_k_w_per_m_k": 0.28, "at_high_temperature_w_per_m_k": 0.28}, "thermodynamics": {"method": "Our harmonic sums over the same r²SCAN+rVV10 modes of our DFT code, at constant volume.", "known_error": "They weren't checked against measurements. They leave out anharmonicity, expansion, the glass transition and the configurational entropy.", "heat_capacity_j_per_g_k": {"100 K": 0.222, "150 K": 0.267, "200 K": 0.289, "250 K": 0.301, "300 K": 0.308, "400 K": 0.315, "500 K": 0.318, "600 K": 0.32}, "vibrational_entropy_at_300_k_j_per_k_and_mole_of_atoms": 40.6, "zero_point_energy_mev_per_atom": 27.3}, "vibrations": {"method": "Our sums over the same harmonic r²SCAN+rVV10 modes and Allen–Feldman diffusivities of our DFT code, with the cells pooled. A participation ratio is 1 where all atoms share a mode's energy equally.", "known_error": "They weren't checked against measurements. In four cells of various glasses, VASP's wavenumbers agreed within about 5 cm⁻¹ (root mean square). So small a cell describes the lowest band poorly, and overstates a localised mode's participation ratio.", "columns": ["per cent of the modes", "their mean diffusivity in mm²/s", "per cent of the conductivity at 300 K", "their mean participation ratio at Γ", "per cent of the infrared intensity at Γ, by the Born charges of every cell"], "by_wavenumber_per_cm": {"0 to 20": [2.6, 0.456, 11.6, 0.37, 0.1], "20 to 40": [8.4, 0.281, 23.0, 0.47, 0.7], "40 to 60": [10.1, 0.212, 20.7, 0.45, 1.5], "60 to 80": [10.1, 0.153, 14.9, 0.45, 2.3], "80 to 100": [9.6, 0.114, 10.4, 0.42, 2.8], "100 to 120": [8.3, 0.084, 6.6, 0.38, 2.8], "120 to 140": [5.6, 0.052, 2.8, 0.29, 2.0], "140 to 160": [2.5, 0.019, 0.4, 0.13, 1.9], "160 to 180": [1.0, 0.005, 0.0, 0.06, 2.8], "180 to 200": [3.5, 0.014, 0.4, 0.1, 7.1], "200 to 220": [6.4, 0.025, 1.5, 0.15, 19.8], "220 to 240": [10.1, 0.034, 3.0, 0.21, 22.0], "240 to 260": [10.1, 0.033, 2.9, 0.22, 14.5], "260 to 280": [6.8, 0.022, 1.2, 0.15, 9.3], "280 to 300": [3.6, 0.014, 0.4, 0.07, 6.8], "300 to 320": [1.2, 0.007, 0.1, 0.04, 3.6], "320 to 340": [0.1, 0.001, 0.0, 0.02, 0.2]}}, "dielectric_response": {"method": "Perturbation theory in r²SCAN+rVV10 by our DFT code, on one shifted k-point, with the ions' part from the harmonic modes at Γ. One soft mode can dominate that part in a cell, so these are medians over every cell.", "known_error": "These weren't checked against measurements, and defect levels in a quenched cell's gap can inflate them. In 99 chalcogenide cells the electronic constant was a median 6% above that of a method in VASP, and the static one 9%. In cells 4, 5 and 6, the program warned that the k-points may be too few for this response.", "electronic_dielectric_constant": 8.6, "static_dielectric_constant": 11.7, "mean_born_charges_e": {"As": 1.08, "Ge": 2.39, "Se": -1.22}}, "run_times": ["r²SCAN+rVV10 relaxation, perturbation theory with a field and Allen–Feldman sums in our DFT code, 6 runs (98 to 102 atoms): 965 to 1,168 s each on 16 vCPUs (AMD EPYC)."]}